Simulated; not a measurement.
{"formula": "AgTi4Se8", "space_group": "R-3m", "property": "plasma frequency and Fermi velocity", "method": {"name": "r²SCAN", "program": "The DFT code and BoltzTraP2 26.3.1", "known_error": "In our tests on 28 metals, its plasma frequencies missed the measured ones by 13% in the median and were mostly too high, most of all in the magnets Fe and FeSn, at 1.7 and 2.6 times the measured."}, "notes": ["BoltzTraP2 interpolated the bands from 231 irreducible k-points. The sums over the Fermi surface are at 300 K, without spin–orbit coupling. The plasma frequency is Drude's, unscreened. All electrons are taken to have one mean free path λ, which isn't calculated. Correlations that make electrons heavier are left out.", "These are the figures of the magnetic order that is given, and can change much with that order."], "caution": "The crystal's structure or ground state is in some doubt; see the notes after the results.", "structure": {"cell": {"a": 7.163, "c": 20.634}, "sites": [["Ag", "3a", 0, 0, 0], ["Ti", "3b", 0, 0, 0.5], ["Ti", "9d", 0.5, 0, 0.5], ["Se", "6c", 0, 0, 0.2402], ["Se", "18h", 0.1661, 0.8339, 0.5738]], "relaxed_in": "r²SCAN", "starting_structure": "a calculated one from the Alexandria database"}, "values": {"plasma_frequency_eV": 1.76, "rms_fermi_velocity_1e5_m_per_s": 2.77, "resistivity_times_mean_free_path_1e-16_ohm_m2": 47.2, "lowest_plasma_frequency_eV": 0.47, "highest_plasma_frequency_eV": 2.13, "resistivity_times_mean_free_path_along_best_axis_1e-16_ohm_m2": 32.6, "resistivity_times_mean_free_path_along_worst_axis_1e-16_ohm_m2": 470, "spin_polarisation_of_current_percent": 77}, "ground_state": {"method": "r²SCAN", "program": "dft", "energy_above_hull_meV_per_atom": 36, "magnetic_order": "ferromagnetic", "kind_of_order_is_decided_in_this_method": false}, "notes_on_the_results": {"notes": ["The plasma frequency is 2.13 eV in the ab plane and 0.47 along c, with a root mean square of 1.76.", "The resistivity times λ is 32.6 × 10⁻¹⁶ Ω m² in the ab plane and 470 along c, with a harmonic mean of 47.2.", "The mean plasma frequency is 1.66 eV for the majority spin and 0.60 eV for the minority spin, which add in squares. In these sums the two spins have 0.25 and 0.11 states per eV and atom, with root-mean-square velocities of 3.14 and 1.69 × 10⁵ m/s. With one relaxation time, the current's spin polarisation is 77%, in favour of the majority spin.", "The remaining notes are on the crystal's structure and ground state.", "The magnetic order is undecided, since the lowest states are too close to rank with confidence. DFT often gives a metal weak moments that the real one lacks, so this one's may not be real."]}, "run_times": {"this_property": ["r²SCAN single point with band energies, 5 runs (13 atoms, 400 k-points, spin-polarised): from 21 s (bands at 40 k-points) to 87 s (bands at 320 k-points) on 16 vCPUs, summing to 4.7 min.", "BoltzTraP2, band interpolation and Boltzmann transport, 3 runs (13 atoms, 15 bands): from 4 s (40 irreducible k-points) to 4 s (231 irreducible k-points) on 4 vCPUs (AMD EPYC), summing to 12 s.", "Together these used 75 vCPU-minutes."]}}